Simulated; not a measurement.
{"formula": "LaRh3Si2", "space_group": "P6/mmm", "property": "surface energy and work function", "of": {"face": "(1 0 -1 0)", "termination": "half a plane of LaRh, with Si at 1.62 Å beneath it as cut"}, "method": {"name": "r²SCAN on a slab", "program": "dft", "known_error": "In our r²SCAN tests, work functions were 0.2 eV too low on average and up to 0.7 (37 faces of 16 crystals), and five elements' mean surface energies within 21% of measurement; compounds' are untested."}, "notes": ["The surface stress is rough: in our test on one face of a metal, it went from 0.8 to 1.9 N/m with the mesh and the thickness.", "The cut leaves half of one plane on each side, and a face that ends in a whole plane can have very different values.", "The slab is bare and stoichiometric. A learned potential (PET-OMat) chose its cut and starting positions, from which r²SCAN relaxed it, with its middle held. A reconstruction may have been missed, and no other thickness was tried.", "The remaining notes are on the crystal's structure and ground state.", "A real form can lie above another if it is made at high pressure or temperature. DFT can also misrank two forms, as r²SCAN puts rutile above anatase, and hcp Co above bcc."], "caution": "Some of these results are doubtful; see the notes after them.", "values": {"surface_energy_J_per_m2": 1.94, "work_function_eV": 2.79, "tensile_surface_stress_averaged_over_directions_N_per_m": 2.9, "outer_atoms_move_out_from_slab_middle_A": {"La": -0.36, "Rh": -0.18}}, "structure": {"cell": {"a": 5.625, "c": 3.635}, "sites": [["La", "1a", 0, 0, 0], ["Rh", "3g", 0.5, 0, 0.5], ["Si", "2c", "1/3", "2/3", 0]], "relaxed_in": "r²SCAN", "starting_structure": "a calculated one from the Materials Project", "slab": {"atoms": 36, "thickness_A": 14.6, "surface_cell": {"a": 6.7, "b": 6.7, "gamma": 65.7}}}, "ground_state": {"method": "r²SCAN", "program": "dft", "energy_above_hull_meV_per_atom": 44, "magnetic_order": "none"}, "notes_on_the_results": {"notes": ["Relaxed in a learned potential, the crystal itself gains a little by distorting, which may have lowered this surface energy by up to 0.08 J/m².", "The cut breaks 29.3 La–Rh (3.35 Å), 14.7 La–Si (3.25 Å), 9.8 Rh–Rh (2.81 Å), 9.8 Rh–Si (2.44 Å) and 4.9 La–La (3.63 Å) bonds per nm², for the two new faces together.", "Another cut of this face gives 1.98 J/m², as the mean of its two sides.", "The remaining notes are on the crystal's structure and ground state.", "The crystal lies 44 meV per atom above another structure of this formula, one from the Materials Project in space group Imma."]}, "run_times": {"this_property": ["The learned potential PET-OMat, first guess at the structure, which DFT may not use (6 atoms): 9 s on 4 vCPUs (Intel Xeon).", "The learned potential PET-OMat, screening and relaxations of candidate slabs, 3 runs (at most 112 atoms): from 49 s (1 face) to 4.7 min (11 faces) on 16 vCPUs (AMD EPYC), summing to 6.6 min.", "r²SCAN relaxation in a fixed cell, 6 runs (cell with vacuum): from 19 s (24 atoms, 49 k-points, 5 steps) to 2.5 min (36 atoms, 36 k-points, 11 steps) on 16 vCPUs (AMD EPYC), summing to 7.3 min.", "r²SCAN single point, 9 runs: from 14 s (24 atoms, 100 k-points, cell with vacuum) to 2.4 min (60 atoms, 45 k-points, cell with vacuum) on 16 vCPUs (AMD EPYC), summing to 8.0 min.", "r²SCAN single point, 3 runs (6 atoms): from 12 s (1,800 k-points) to 41 s (2,430 k-points) on 4 vCPUs, summing to 93 s.", "Together these used 6.0 vCPU-hours.", "These runs were for 6 cuts of its faces together."]}}